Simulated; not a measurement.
{"formula": "CuAlO2", "space_group": "R-3m", "property": "point defect", "of": {"defect": "interstitial Al"}, "method": {"name": "HSE06 supercell at one k-point, with the atoms held where r²SCAN left them after a search in PBEsol, and corrected for its size", "program": "VASP 6.6.1, with our DFT code for the band gap and the permittivities, and pydefect 0.10.1 for the correction", "known_error": "This sort of defect wasn't checked systematically, but donors' levels deeper than 0.1 eV were 0.3 eV from measured ones on average, and anion vacancies' 0.5 eV."}, "notes": ["Charges from +3 to +1 were calculated, in a supercell of 80 atoms whose images lie 9.9 Å apart. There, at one mean-value k-point, away from Γ, VASP relaxed seven defect structures with PBEsol, and then, with r²SCAN, the best at each charge that the defect held. A relaxation stops, often at its first step in the second functional, once it is predicted to gain under 4 meV more in the first or 8 meV in the second, and that gain is counted. One that runs out of steps may have up to 50 meV left. The size correction (after Kumagai and Oba) uses a static permittivity of 6.7 to 10.2 by axis.", "Each charge's spin was chosen in PBEsol, at a k-point that splits degenerate levels, so a higher one may be the true one. Only its likeliest places were calculated, so a lower one may have been missed. Only the nearest neighbours are listed, so longer bonds may be left out.", "The remaining notes are on the crystal's structure and ground state.", "r²SCAN puts Cu's and Ag's filled d levels too high, so such a compound's gap is typically 0.8 to 1.5 eV too narrow, and can close."], "caution": "Some of these results are doubtful; see the notes after them.", "structure": {"cell": {"a": 2.845, "c": 16.943}, "sites": [["Cu", "3a", 0, 0, 0], ["Al", "3b", 0, 0, 0.5], ["O", "6c", 0, 0, 0.1098]], "relaxed_in": "r²SCAN", "starting_structure": "a calculated one from the Materials Project"}, "values": {"host_band_gap_eV": 3.48, "stable_charges": [3, 2, 1, 0], "further_charges_may_be_stable": true, "transition_levels": [{"charges": "+3/+2", "above_valence_band_eV": 0.49, "below_conduction_band_eV": 3.0}, {"charges": "+2/+1", "above_valence_band_eV": 1.54, "below_conduction_band_eV": 1.95}, {"charges": "+1/0", "above_valence_band_eV": null, "below_conduction_band_eV": null}]}, "ground_state": {"method": "r²SCAN", "program": "our DFT code", "energy_above_hull_meV_per_atom": 0, "magnetic_order": "none"}, "notes_on_the_results": {"notes": ["VASP then ran HSE06 on three of the defect's structures and on the perfect cell, with the atoms held. Those are the states that were stable in r²SCAN or might become so, and the hybrid hasn't tested any other charge. The valence-band top is the perfect cell's highest level, moved by r²SCAN's step from its k-point to the true top, and the gap of 3.5 eV is HSE06's by our DFT code.", "As the Fermi level rises through the gap, the defect's charge goes from +3 to +2, then +1, then 0. (+3/+2) lies 0.49 eV above the valence-band top and 3.00 eV below the conduction-band bottom. (+2/+1) lies 1.54 eV above the valence-band top and 1.95 eV below the conduction-band bottom. (+1/0) isn't settled: at a charge of 0, its electron might trap itself in so polar a crystal, and no distortion that would trap it was calculated. It isn't known whether the defect can turn negative.", "Counting from the valence-band top, the study from r²SCAN's energies, in the same gap, has (+3/+2) at 0.73 eV; (+2/+1) at 1.69 eV; (+1/0) not settled.", "At a charge of +3, it has 3 O at 1.83 Å. At a charge of +2, with one unpaired electron and 63% of the atoms' spin on one Al and three Cu, it has 3 O at 1.87 Å. At a charge of +1, it has 3 O at 1.92 Å and 3 Cu at 2.32 Å.", "HSE06 often makes so wide a gap too narrow, by a few tenths of an eV or, in the widest, by over 2 eV, so levels may lie further from one edge or both than is given, and one just inside the true gap may be missed."]}, "run_times": {"this_property": ["Our DFT code, r²SCAN single point (4 atoms, 256 k-points): 4 s on 4 vCPUs (Intel Xeon).", "Our DFT code, HSE06 single point with band energies (4 atoms, 256 k-points, bands at 5 k-points): 23 s on 16 vCPUs (AMD EPYC).", "Our DFT code, r²SCAN single point with band energies (4 atoms, 500 k-points, bands at 4 k-points): 5 s on 4 vCPUs (AMD EPYC).", "Our DFT code, r²SCAN DFPT Γ-point phonons, permittivity and Born charges with their ground state (4 atoms, 400 k-points, further k-points of its own for the field's response): 13 s on 4 vCPUs (AMD EPYC).", "pydefect, finite-size charge corrections, 13 runs: 2 to 3 s each on 4 vCPUs, summing to 27 s.", "Its runs, timed or not, include those on the perfect crystal, and the semilocal search for the defect's structures."]}}